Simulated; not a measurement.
{"formula": "CaRu2Sn2B", "space_group": "P4/mmm", "property": "orbital make-up of the electronic states", "method": {"name": "r²SCAN, with Löwdin's projections of the states", "program": "our DFT code", "known_error": "In our tests on 61 crystals, our DFT code and VASP agreed within 0.05 eV on a centre and 1 point on a share nine times in ten, but another choice of orbitals often changes a share by 10 to 60% of itself, and typically moves a centre by 0.1 eV, or by 0.3 for an early metal's d and 0.7 for a metal's p."}, "notes": ["Our DFT code projects the states on free atoms' orbitals, made orthogonal by Löwdin's method, and our own script averages over energy, so counts and shares are approximate.", "A shell's centre is the mean energy of the middle 80% of its filled states, over all its element's atoms, and its marks are the means around their 10% and 90% points. Its count includes its share of the bonds, so a formally empty shell has one too.", "Energies are from the Fermi level, and states are counted down to −12 eV, or −17 for Sn 5s, Sn 5p and B 2p. A shell may have gaps between its marks, so its centre is a mean and needn't be a level. Weight in a distant band can pull a mark far out, and the centre too.", "Densities of states are of both spins, and are converged to about 5%, except beside narrow peaks and in dips. Those at the Fermi level are averaged over about 0.1 eV, so beside a steep edge they take in its tail.", "The rest of the states lies in shells that aren't named, such as most elements' outer s, or in no orbital, as between the atoms. Most metals' empty p shells aren't projected on, so their neighbours' counts and shares take in part of that weight.", "The empty d shell of Ca is projected on for the shares, and not for the counts.", "The d shell of Ca is wide enough to take in part of the neighbours' states, so its weight at the Fermi level can be too high.", "These states are calculated without spin–orbit coupling, which would split Sn 5p."], "structure": {"cell": {"a": 4.239, "c": 6.143}, "sites": [["Ca", "1a", 0, 0, 0], ["Ru", "2e", 0, 0.5, 0.5], ["Sn", "2h", 0.5, 0.5, 0.2318], ["B", "1b", 0, 0, 0.5]], "relaxed_in": "r²SCAN", "starting_structure": "a calculated one from the Alexandria database"}, "values": {"filled_shells": {"Ru 4d": {"electrons_per_atom": 7.5, "centre_eV": -3.01, "lower_mark_eV": -5.9, "upper_mark_eV": -1.1}, "Sn 5s": {"electrons_per_atom": 1.4, "centre_eV": -8.48, "lower_mark_eV": -10.2, "upper_mark_eV": -4.6}, "Sn 5p": {"electrons_per_atom": 2.9, "centre_eV": -3.59, "lower_mark_eV": -6.9, "upper_mark_eV": -1.3}, "B 2p": {"electrons_per_atom": 2.3, "centre_eV": -4.23, "lower_mark_eV": -6.4, "upper_mark_eV": -2.2}}, "states_at_the_fermi_level_per_eV_per_atom": 0.32, "mean_states_per_eV_per_atom_in_ranges_from_the_fermi_level": {"−1.5 to 0 eV": 0.44, "−0.3 to 0 eV": 0.23, "0 to 0.3 eV": 0.4, "0 to 1.5 eV": 0.57}, "shares_at_the_fermi_level_percent": {"Ru 4d": 41, "Sn 5p": 25, "Ca 3d": 21, "Sn 5s": 3, "B 2p": 2, "the rest": 8}, "states_at_the_fermi_level_per_eV_per_atom_of_its_element": {"Ca 3d": 0.4, "Ru 4d": 0.39, "Sn 5s": 0.03, "Sn 5p": 0.24, "B 2p": 0.043}}, "ground_state": {"method": "r²SCAN", "program": "our DFT code", "energy_above_hull_meV_per_atom": 42, "magnetic_order": "none"}, "notes_on_the_results": {"notes": ["Within 1.5 eV of the Fermi level the density of states, per eV and atom and averaged over about 0.1 eV, is highest (0.91) at −1.00 eV. Within 1.5 eV of the Fermi level it is lowest (0.16) at −0.55 eV."]}, "run_times": {"this_property": ["Our DFT code, r²SCAN single point with density of states, 2 runs (6 atoms, 486 k-points, 2,816-point k-mesh for the density of states): 26 to 30 s each on 4 vCPUs (AMD EPYC).", "Of these, the runs added for the analysis of the shells (methods run: r²SCAN) used 1.7 vCPU-minutes.", "Of these, the runs added for the analysis of the Fermi level (methods run: r²SCAN) used 2.0 vCPU-minutes.", "A calculation may also rest on runs that weren't added for it."]}}